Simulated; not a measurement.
{"formula": "Cu2ZnSnSe4", "space_group": "I-42m", "property": "relaxed structure and ground state", "method": {"name": "BLYP", "program": "dft", "in_general": "The crystal is relaxed with density functional theory in a plane-wave PAW code, using BLYP, a GGA functional, with spin. DFT starts from a learned potential's guess (PET-MAD or PET-OMat) where that lies near the starting structure, and from the starting structure too where the guess goes far. A few collinear magnetic orders are tried wherever a moment survives, and the relaxation keeps the starting symmetry unless such an order lowers it. All this is at 0 K, for perfectly ordered crystals, without zero-point energy, spin–orbit coupling, a Hubbard U or long-range dispersion forces."}, "structure": {"cell": {"a": 5.895, "c": 11.777}, "sites": [["Cu", "4d", 0, 0.5, 0.25], ["Zn", "2a", 0, 0, 0], ["Sn", "2b", 0, 0, 0.5], ["Se", "8i", 0.2413, 0.2413, 0.1345]], "relaxed_in": "BLYP", "starting_structure": "a calculated one from the Materials Project", "before_relaxation": {"space_group": "I-42m", "cell": {"a": 5.758, "c": 11.521}, "sites": [["Cu", "4d", 0, 0.5, 0.25], ["Zn", "2a", 0, 0, 0], ["Sn", "2b", 0, 0, 0.5], ["Se", "8i", 0.2409, 0.2409, 0.1352]]}}, "values": {"volume_Å3_per_atom": 25.58, "density_g_per_cm3": 5.09, "formation_energy_eV_per_atom": -0.425, "band_gap_eV": 0.0, "magnetic_order": "none"}, "notes_on_the_results": {"notes": ["Relaxed Cu₂ZnSnSe₄: space group I-42m, 8 atoms in the primitive cell, 25.58 Å³ per atom, 5.09 g/cm³", "Neighbours: Cu has 4 Se at 2.49 Å [CuSe₄ tetrahedron, angles 107 to 114°]. Zn has 4 Se at 2.56 Å [ZnSe₄ tetrahedron, angles 104 to 113°]. Sn has 4 Se at 2.68 Å [SnSe₄ tetrahedron]. Se has 2 Cu at 2.49 Å, 1 Zn at 2.56 Å and 1 Sn at 2.68 Å.", "Formation energy: −0.425 eV per atom, from fcc Cu (space group Fm-3m), hcp Zn (space group P6_3/mmc), grey Sn (space group Fd-3m) and trigonal Se (space group P3_121).", "Magnetism: no moments. No lower state came from starting with parallel spins.", "Band gap (BLYP): none, as the valence and conduction bands overlap, by at least 0.16 eV. The density of states at the Fermi level, averaged over about 0.1 eV, is 0.08 per eV per atom."], "on_the_method": {"caveats": ["This is the stannite ordering. Neutron studies find the kesterite ordering, with Cu and Zn partly mixed."]}}, "run_times": {"this_calculation": ["BLYP single point, 5 runs (8 atoms): from 4 s (147 k-points, light settings) to 18 s (147 k-points, spin-polarised, light settings) on 4 vCPUs (AMD EPYC), summing to 52 s.", "BLYP relaxation (8 atoms, 200 k-points, 5 steps): 32 s on 4 vCPUs (AMD EPYC).", "BLYP single point with band energies, 2 runs (8 atoms, 245 k-points): 17 s (bands at 7 k-points) and 24 s (bands at 105 k-points) on 4 vCPUs.", "BLYP single point with band energies (8 atoms, 245 k-points, bands at 336 k-points): 17 s on 16 vCPUs (AMD EPYC).", "Together these used 13 vCPU-minutes."]}}